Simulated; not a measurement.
{"formula": "CoHfF6", "space_group": "R-3", "property": "electronic permittivity and Born charges", "method": {"name": "HSE06 perturbation theory, with the ions held, on the structure from r²SCAN+U (U = 2.3 eV on Co), in its magnetic order and averaged over that order's domains", "program": "dft", "known_error": "In our tests of HSE06 on 15 magnetic insulators, beside four in which it gave no value or didn't finish, the electronic permittivity was typically 6% from the measured one, and no crystal's mean error was much over 10%, except in two compounds of Eu, whose values were 20 and 51% too high."}, "notes": ["The indices and the reflectance, at normal incidence, hold well below the gap and above the vibrations, and the polarisability is by Clausius and Mossotti's relation. A single permittivity is a mean over directions, and the single index and the reflectance follow from the mean electronic permittivity. The principal indices are listed lowest first, and the birefringence is their spread.", "Tensors have x along a and y in the plane of a and b, and a Born tensor is that of the atom at its site's listed position, with a row for each direction of the field.", "The structure's stability wasn't tested in HSE06.", "The values leave out spin–orbit coupling.", "The remaining notes are on the crystal's structure and ground state.", "In our tests on five chlorides and bromides, the gap in r²SCAN with a U was up to 1.5 eV too narrow. We have tested no fluoride, whose gap may be several eV too narrow.", "r²SCAN+U can choose the wrong magnetic order, or give one to a crystal that really has none."], "structure": {"cell": {"a": 5.443, "c": 13.874}, "sites": [["Co", "3a", 0, 0, 0], ["Hf", "3b", 0, 0, 0.5], ["F", "18f", 0.004, 0.4071, 0.2499]], "relaxed_in": "r²SCAN+U (U = 2.3 eV on Co)", "starting_structure": "a calculated one from the Alexandria database"}, "values": {"electronic_permittivity": 2.13, "refractive_index": 1.46, "principal_refractive_indices": [1.458, 1.458, 1.462], "birefringence": 0.004, "reflectance_below_the_gap": 0.035, "electronic_polarisability_Å3_per_formula_unit": 7.75, "electronic_permittivity_tensor": [[2.13, 0, 0], [0, 2.13, 0], [0, 0, 2.14]], "born_charges_e": [{"site": "Co", "mean": 2.42, "tensor": [[2.38, -0.22, 0], [0.22, 2.38, 0], [0, 0, 2.5]]}, {"site": "Hf", "mean": 4.67, "tensor": [[4.65, 0.28, 0], [-0.28, 4.65, 0], [0, 0, 4.71]]}, {"site": "F", "mean": -1.18, "tensor": [[-1.32, -0.49, 0.61], [-0.47, -1.02, 0.44], [0.62, 0.46, -1.2]]}]}, "ground_state": {"method": "r²SCAN+U", "program": "dft", "energy_above_hull_meV_per_atom": 15, "magnetic_order": "antiferromagnetic"}, "run_times": {"this_property": ["HSE06 single point (16 atoms, 12 k-points, spin-polarised): 2.1 min on 16 vCPUs (AMD EPYC).", "HSE06 DFPT permittivity and Born charges with their ground state (16 atoms, 12 k-points, further k-points of its own for the field's response, spin-polarised): 5.8 min on 16 vCPUs (AMD EPYC).", "Together these used 2.1 vCPU-hours."]}}